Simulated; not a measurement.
{"formula": "Sr2CaMoO6", "space_group": "P2_1/c", "property": "point defect", "of": {"defect": "Sr on Ca's site"}, "method": {"name": "DD-RSH-CAM supercell at one k-point, with the atoms held where r²SCAN left them after a search in PBEsol, and corrected for its size", "program": "VASP 6.6.1, with our DFT code for the band gap and the permittivities, and pydefect 0.10.1 for the correction", "known_error": "This sort of defect wasn't checked systematically, but donors' levels deeper than 0.1 eV were 0.4 eV from measured ones on average, and anion vacancies' 0.2 eV."}, "notes": ["Charges from +2 to −2 were calculated, in a supercell of 80 atoms whose images lie 11.5 Å apart. There, at one mean-value k-point, away from Γ, VASP relaxed 17 defect structures with PBEsol, and then, with r²SCAN, the best at each charge that the defect held. A relaxation stops, often at its first step in the second functional, once it is predicted to gain under 4 meV more in the first or 8 meV in the second, and that gain is counted. One that runs out of steps may have up to 50 meV left. The size correction (after Kumagai and Oba) uses a static permittivity of 21 to 25 by axis.", "VASP then ran DD-RSH-CAM on three of the defect's structures and on the perfect cell, with the atoms held. Those are the states that were stable in r²SCAN or might become so, and the hybrid hasn't tested any other charge. The valence-band top is the perfect cell's highest level, moved by r²SCAN's step from its k-point to the true top, and the gap of 5.0 eV is DD-RSH-CAM's by our DFT code. DD-RSH-CAM's share of exact exchange falls from 100% at short range to 23% at long range, which is the inverse of the crystal's electronic permittivity, and is half way between at 0.3 Å. Where a band edge is made of d levels whose shell isn't full, DD-RSH-CAM's gap can be far too wide: by 1 to 3 eV in the monoxides from MnO to NiO (Liu et al., 2020, J. Phys.: Condens. Matter 32, 015502). In our tests it is 0.7 eV too wide in TiO₂, whose shell is empty, and in LiCoO₂, whose cobalt has no moment, it is 6.5 eV where HSE06 gives 4.2.", "An electron that might trap itself beside it wasn't sought. This Sr has no valence electron left to give once the defect's charge is 0, so at +2 the further holes are on the host's atoms. Only the nearest neighbours are listed, so longer bonds may be left out.", "The remaining notes are on the crystal's structure and ground state.", "The gap in r²SCAN is typically 20 to 30% too narrow, by our tests."], "caution": "Some of these results are doubtful; see the notes after them.", "structure": {"cell": {"a": 5.749, "b": 5.871, "c": 9.979, "beta": 124.98}, "sites": [["Sr", "4e", 0.2583, 0.044, 0.7486], ["Ca", "2a", 0, 0, 0], ["Mo", "2d", 0.5, 0, 0.5], ["O", "4e", 0.191, 0.0268, 0.2733], ["O", "4e", 0.2714, 0.687, 0.04], ["O", "4e", 0.3644, 0.2322, 0.0475]], "relaxed_in": "r²SCAN", "starting_structure": "a measured one from the Crystallography Open Database"}, "values": {"host_band_gap_eV": 4.97, "stable_charges": null, "transition_levels": [{"charges": "+2/0", "above_valence_band_eV": null, "below_conduction_band_eV": null}]}, "ground_state": {"method": "r²SCAN", "program": "our DFT code", "energy_above_hull_meV_per_atom": 0, "magnetic_order": "none"}, "notes_on_the_results": {"notes": ["The study in r²SCAN has these doubts. A hole traps itself beside it by 1.03 eV, and in the perfect crystal by 0.89 eV, so the defect hardly binds it, and the energy and levels at a charge of +1 aren't counted. Whether a charge more positive than 0 is stable isn't known, since that turns on an energy that this method can't give. The hybrid ran only on its structures, so a level beside a charge of +1 isn't settled here either.", "As the Fermi level rises through the gap, the defect's charge seems to go from +2 to 0. (+2/0) isn't settled, and came out 1.98 eV above the valence-band top and 2.99 eV below the conduction-band bottom. It takes more than one electron at once, but there the charge +1 lies 0.02 eV higher, so near that a negative U isn't shown. No negative state was found to be stable in the gap.", "Counting from the valence-band top, the study from r²SCAN's energies, in HSE06's gap of 3.8 eV, has (+2/+1) unsettled at 0.79 eV; (+1/0) at 1.03 eV. That puts (+1/0) 2.76 eV below HSE06's conduction-band bottom. That study's energy at a charge of +1 isn't plain r²SCAN's, whose self-interaction tends to spread a carrier. The trapped hole's energy is taken from its orbital, as calculated in the same structure without that carrier. Not all of that study's levels are settled.", "At a charge of 0, it has 6 O at 2.38 to 2.40 Å, where Ca had 6 O at 2.30 Å. At a charge of +2, it has 6 O at 2.36 to 2.50 Å, where Ca had 6 O at 2.30 Å, and one O atom has moved 1.2 Å off its site, and two O have formed a bond of 1.49 Å.", "At a charge of +1, DD-RSH-CAM leaves a force of 1.1 eV/Å, net of any in the perfect cell, on an atom of a localised state that misses being stable by 0.02 eV, so that state might gain up to some tenths of an eV by relaxing. With self-interaction taken out, the study in r²SCAN traps a hole 1.03 eV from the valence-band top, at a charge of +1. Methods can differ by half an eV or more on such a carrier, even on one structure."]}, "run_times": {"this_property": ["Our DFT code, r²SCAN DFPT permittivity and Born charges with their ground state (20 atoms, 60 k-points, further k-points of its own for the field's response): 25 s on 16 vCPUs (AMD EPYC).", "Our DFT code, RPA@r²SCAN dielectric matrix at one q-point with its ground state (20 atoms, 2 k-points, 1,151 empty bands, 150 eV screening cutoff): 25 s on 16 vCPUs (AMD EPYC).", "Our DFT code, DD-RSH-CAM single point (20 atoms, 36 k-points): 85 s on 16 vCPUs (AMD EPYC).", "Our DFT code, DD-RSH-CAM's screened stand-in single point with band energies (20 atoms, 36 k-points, bands at 6 k-points): 2.9 min on 16 vCPUs (AMD EPYC).", "Our DFT code, r²SCAN single point (20 atoms, 36 k-points): 19 s on 4 vCPUs (AMD EPYC).", "Our DFT code, HSE06 single point with band energies (20 atoms, 36 k-points, bands at 6 k-points): 3.0 min on 16 vCPUs (AMD EPYC).", "Our DFT code, r²SCAN single point with band energies (20 atoms, 64 k-points, bands at 4 k-points): 29 s on 4 vCPUs (AMD EPYC).", "Our DFT code, r²SCAN DFPT Γ-point phonons, permittivity and Born charges with their ground state (20 atoms, 60 k-points, further k-points of its own for the field's response): 63 s on 16 vCPUs (AMD EPYC).", "pydefect, finite-size charge corrections, 20 runs: 2 to 3 s each on 4 vCPUs, summing to 41 s.", "Its runs, timed or not, include those on the perfect crystal, and the semilocal search for the defect's structures."]}}